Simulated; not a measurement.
{"material": "amorphous La₅₂Al₃₁Zr₁₇ oxide", "family": "amorphous high-κ oxides", "design": {"base": "La", "second": "Al", "second_percent": 31, "third": "Zr", "third_percent": 17, "fourth": null, "fourth_percent": 0, "nitrogen": 0}, "nominal_atomic_percent": {"Al": 11.99, "La": 20.12, "O": 61.32, "Zr": 6.58}, "method": "One cell of this glass, which learned potentials quenched from the melt and DFT then relaxed. One cell's values scatter about the glass's. Springs kept the hot anions from pairing. So fast a quench leaves more disorder than a real glass has, and the composition may really crystallise or unmix. VASP then calculated the cells in r²SCAN+rVV10 at one k-point, without spin. A cell counts as relaxed if no force is over 0.15 eV/Å. A learned potential proposes how the ions follow a strain or a field, and directions in which it slides are pinned. That can leave one cell's modulus a fifth too high. The moduli are Voigt's averages, an upper bound. Neighbours are counted within 1.32 times the cation's usual distance to its three nearest anions, and their means are over the cations. The mean bond length averages each kind of bond's median. The formation energy is from the elements' crystals and molecules, whose runs had their own cutoff and k-meshes, with no correction. The electrons' responses are plain r²SCAN's. The spectrum is of independent electrons on a finer mesh, with the empty bands raised by HSE06's shift. Tauc's line is fitted where α is 30,000 to 200,000 per cm, and no gap is given where it ends well below the cells' lowest transitions. The index is at 633 nm, from ε∞ in a finite field, with that spectrum's dispersion.", "check_against_measurements": {"summary": "Against measurements on dense films and bulk glasses of oxides and oxynitrides, this method's mean error, and its root-mean-square error in a change, were: density 1% low and 5% (45 cases); Young's modulus 18% low and 21% (29 cases); index 1% high and 3% (34 cases); dielectric constant κ 3% low and 37% (76 cases); Tauc gap 13% low and 23% (31 cases, and 1 with no value). Over amorphous materials of all sorts, they were 1% high and 2% for 50 bond lengths, and 1% high and 13% for 53 coordination numbers. No formation energy or thermal conductivity was compared.", "properties": {"density": {"bar": "met", "least_change_taken_as_resolved": "12%"}, "Young's modulus": {"bar": "missed, with an error in a change of 21% (23% among films), against a bar of 11% and 64% for predicting no change", "least_change_taken_as_resolved": "26%"}, "refractive index": {"bar": "missed, with an error in a change of 4.1% among films, against a bar of 3.5% and 19% for predicting no change", "least_change_taken_as_resolved": "7%"}, "dielectric constant κ": {"bar": "missed, with an error in a change of 37% (45% among films), against a bar of 15% and 90% for predicting no change", "least_change_taken_as_resolved": "57%"}, "Tauc gap": {"bar": "missed, with an error in a change of 23%, against a bar of 9% and 39% for predicting no change", "least_change_taken_as_resolved": "26%"}, "mean bond length": {"bar": "missed, with an error in a change of 2.7% among films, against a bar of 2% and 22% for predicting no change", "least_change_taken_as_resolved": "4%"}, "mean coordination number": {"bar": "missed, with an error in a change of 13% (15% among films), against a bar of 10% and 69% for predicting no change", "least_change_taken_as_resolved": "17%"}}}, "known_limit": "In the comparison with measurements, five of nine films with much La or Zr had a calculated κ of 1.6 to 1.8 times the measured one, though two of LaLuO₃ had a third too little. So a rise in κ that comes from adding either may not be real.", "atoms_in_the_cell": {"Al": 12, "La": 20, "O": 60, "Zr": 6}, "density_g_per_cm3": 5.348, "youngs_modulus_gpa": 106.644, "mean_coordination": 5.711, "mean_bond_length_angstrom": 2.257, "formation_energy_ev_per_atom": -3.592, "static_dielectric_constant": 20.435, "refractive_index": 1.977, "tauc_gap_ev": 5.464, "bulk_modulus_gpa": 89.495, "shear_modulus_gpa": 40.973, "electronic_dielectric_constant": 3.804, "hse06_gap_between_levels_at_gamma_ev": 5.348, "failures": [], "structure_from_the_learned_potential": {"cubic_cell_side_angstrom": 11.329, "positions_angstrom": {"Al": [[7.699, 0.293, 3.894], [0.479, 3.185, 10.078], [4.794, 2.076, 1.8], [2.784, 9.604, 10.068], [8.424, 0.209, 0.621], [8.902, 2.89, 2.142], [1.918, 4.318, 4.852], [6.429, 4.583, 1.954], [3.18, 8.639, 1.654], [0.294, 4.449, 1.99], [5.433, 10.803, 0.105], [1.098, 10.378, 3.188]], "La": [[11.162, 6.402, 7.718], [10.713, 1.607, 4.412], [9.528, 8.948, 5.759], [1.506, 6.385, 11.148], [4.581, 0.227, 8.126], [2.004, 0.847, 0.583], [6.946, 8.662, 2.338], [5.801, 8.491, 6.265], [2.069, 2.452, 7.315], [0.614, 7.024, 3.879], [8.071, 5.348, 4.679], [4.381, 6.347, 3.603], [7.144, 2.614, 10.336], [7.861, 9.284, 9.508], [9.059, 5.99, 0.051], [7.148, 5.53, 8.097], [5.166, 6.847, 10.652], [11.109, 11.262, 8.798], [10.746, 9.032, 0.752], [4.326, 10.973, 3.938]], "O": [[1.958, 6.645, 8.574], [2.326, 10.136, 1.927], [8.118, 10.876, 2.215], [1.991, 2.3, 9.842], [9.807, 6.884, 4.743], [6.66, 10.568, 7.728], [9.531, 10.586, 10.904], [11.075, 6.124, 1.686], [7.875, 2.117, 8.111], [2.366, 7.219, 2.222], [0.531, 0.593, 2.612], [1.32, 5.586, 5.973], [5.903, 4.452, 3.614], [4.235, 10.231, 6.126], [0.412, 8.566, 6.575], [3.429, 5.303, 11.086], [11.193, 9.145, 3.137], [1.179, 2.808, 5.254], [3.636, 4.527, 5.317], [9.015, 11.17, 5.071], [5.001, 0.323, 1.577], [5.923, 6.204, 1.505], [5.02, 1.971, 9.603], [8.779, 1.922, 0.711], [4.576, 8.709, 2.694], [0.566, 3.998, 0.285], [6.563, 10.188, 4.208], [8.788, 8.064, 0.995], [1.186, 10.257, 10.474], [3.898, 10.905, 10.529], [5.757, 4.578, 9.922], [3.233, 9.3, 8.424], [6.498, 7.159, 4.4], [4.551, 2.028, 3.539], [10.512, 3.334, 2.712], [8.732, 4.338, 9.585], [1.759, 0.028, 7.435], [6.738, 1.271, 5.393], [10.137, 1.602, 6.867], [6.55, 4.291, 6.166], [9.275, 10.357, 7.782], [8.196, 4.528, 1.991], [9.329, 4.794, 6.859], [1.98, 10.326, 4.674], [6.025, 3.109, 1.144], [10.76, 7.256, 10.219], [0.216, 4.165, 8.616], [10.58, 1.999, 9.673], [7.953, 7.79, 7.132], [3.447, 2.535, 0.775], [4.162, 1.917, 6.487], [7.451, 7.041, 9.936], [5.045, 6.734, 7.874], [3.352, 4.197, 8.265], [5.974, 9.12, 0.066], [8.416, 1.941, 3.513], [6.984, 0.149, 10.85], [1.545, 4.755, 3.214], [3.109, 8.296, 11.219], [3.382, 7.598, 5.762]], "Zr": [[3.251, 6.001, 7.224], [9.685, 3.226, 8.062], [3.905, 3.554, 10.159], [2.301, 9.491, 6.558], [5.324, 2.994, 5.23], [8.059, 0.573, 6.856]]}}, "structure_relaxed_by_dft": {"cubic_cell_side_angstrom": 11.269, "positions_angstrom": {"Al": [[7.661, 0.301, 3.872], [0.455, 3.186, 10.05], [4.77, 2.054, 1.799], [2.772, 9.559, 10.027], [8.42, 0.229, 0.63], [8.845, 2.914, 2.14], [1.931, 4.261, 4.809], [6.366, 4.575, 1.916], [3.169, 8.626, 1.661], [0.277, 4.508, 2.006], [5.413, 10.771, 0.099], [1.082, 10.356, 3.196]], "La": [[11.054, 6.378, 7.676], [10.647, 1.63, 4.386], [9.456, 8.89, 5.659], [1.493, 6.369, 11.055], [4.55, 0.203, 8.082], [1.931, 0.866, 0.593], [6.892, 8.611, 2.323], [5.797, 8.422, 6.225], [2.012, 2.407, 7.278], [0.688, 7.038, 3.963], [8.069, 5.284, 4.612], [4.336, 6.305, 3.578], [7.129, 2.604, 10.269], [7.864, 9.208, 9.537], [9.019, 5.958, 0.025], [7.118, 5.491, 8.018], [5.117, 6.818, 10.546], [11.034, 11.2, 8.791], [10.707, 8.973, 0.806], [4.311, 10.936, 3.951]], "O": [[1.934, 6.631, 8.523], [2.312, 10.119, 1.941], [8.106, 10.828, 2.218], [1.958, 2.284, 9.806], [9.772, 6.834, 4.655], [6.631, 10.466, 7.694], [9.536, 10.557, 10.864], [11.02, 6.18, 1.653], [7.856, 2.081, 8.051], [2.347, 7.221, 2.238], [0.477, 0.602, 2.579], [1.304, 5.479, 5.967], [5.84, 4.406, 3.57], [4.213, 10.134, 6.096], [0.414, 8.462, 6.426], [3.384, 5.259, 11.037], [11.113, 9.124, 3.179], [1.248, 2.721, 5.161], [3.632, 4.505, 5.301], [8.988, 11.141, 5.037], [5.048, 0.313, 1.608], [5.863, 6.197, 1.473], [5.009, 1.925, 9.575], [8.767, 1.941, 0.715], [4.552, 8.702, 2.715], [0.513, 4.006, 0.312], [6.582, 10.093, 4.23], [8.7, 8.08, 0.888], [1.16, 10.156, 10.444], [3.856, 10.872, 10.505], [5.728, 4.541, 9.87], [3.249, 9.231, 8.395], [6.489, 7.1, 4.35], [4.473, 2.023, 3.524], [10.414, 3.434, 2.775], [8.684, 4.333, 9.505], [1.764, 11.257, 7.45], [6.671, 1.225, 5.361], [10.181, 1.591, 6.84], [6.537, 4.247, 6.109], [9.245, 10.269, 7.73], [8.132, 4.538, 1.946], [9.314, 4.732, 6.76], [1.957, 10.323, 4.682], [5.985, 3.089, 1.114], [10.668, 7.205, 10.096], [0.215, 4.162, 8.591], [10.502, 2.0, 9.647], [7.957, 7.671, 7.048], [3.414, 2.506, 0.789], [4.114, 1.881, 6.46], [7.395, 6.991, 9.865], [5.008, 6.686, 7.821], [3.32, 4.151, 8.226], [5.923, 9.076, 0.036], [8.328, 1.981, 3.51], [6.984, 0.148, 10.8], [1.563, 4.779, 3.197], [3.095, 8.257, 11.178], [3.32, 7.521, 5.679]], "Zr": [[3.213, 5.938, 7.173], [9.656, 3.194, 8.004], [3.89, 3.513, 10.118], [2.29, 9.422, 6.532], [5.283, 2.967, 5.204], [8.003, 0.519, 6.829]]}}, "run_times": ["melt and quench on the learned potential PET-MAD-S 1.6 (with VASP's single points, to correct its pressure), 6 runs (98 to 101 atoms): 4,373 to 7,517 s each on 4 vCPUs (AMD EPYC, Intel Xeon).", "r²SCAN+rVV10 relaxation in VASP, 6 runs (98 to 101 atoms): 474 to 1,672 s each on 16 vCPUs (AMD EPYC, Intel Xeon).", "r²SCAN response to a field in VASP, 4 runs (98 to 101 atoms): 1,759 to 3,424 s each on 16 vCPUs (AMD EPYC, Intel Xeon).", "r²SCAN+rVV10 force constants in VASP, 4 runs (98 to 101 atoms): 1,058 to 2,016 s each on 16 vCPUs (AMD EPYC, Intel Xeon).", "r²SCAN+rVV10 elastic constants in VASP, 6 runs (98 to 101 atoms): 1,253 to 2,969 s each on 16 vCPUs (AMD EPYC, Intel Xeon).", "HSE06 levels in VASP, 4 runs (98 to 101 atoms): 357 to 485 s each on 16 vCPUs (AMD EPYC, Intel Xeon).", "r²SCAN optical spectrum in VASP, 4 runs (98 to 101 atoms): 1,193 to 2,087 s each on 16 vCPUs (AMD EPYC, Intel Xeon)."]}